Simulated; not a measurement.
{"defect": "a dangling bond on Ga, backed by three As", "passivant": "F", "place": "0.9 Å into the GaAs from interface 2, the lower (110) face of GaAs under HfO₂", "stack": "HfO₂ on GaAs(110)", "series": ["one dangling bond's passivants (at H104, a dangling bond on Ga, backed by three As) in a stack of HfO₂ on GaAs(110), by the passivant", "F on the dangling bonds in a stack of HfO₂ on GaAs(110)"], "model": "The clean cell has 217 atoms and is 11.3 × 12.0 Å in the plane. It repeats 16 Å of GaAs and 11 Å of amorphous HfO₂, with no vacuum. The cell is a periodic stack of 16 Å of GaAs(110), at its own r²SCAN lattice in the plane, and 11 Å of amorphous HfO₂, of about 9.7 g/cm³. The channel's two faces have 10 As–Hf, 10 Ga–O, 2 Ga–H and 2 As–H bonds. The film has just enough oxygen to close every shell. The learned potentials NEP89 and PET-MAD melted the film and cooled it over about 160 ps, with restraints that kept the faces' chosen bonds, the layers and a small dipole, and kept it from crystallising. It was chosen from several such quenches for a clean gap and a weak field in the channel, in r²SCAN. r²SCAN made and undid 12 defects in it, to let it settle, and relaxed its atoms and its period. A real interface has many local structures, and this is only one model. Its faces' As was allowed to bond to the film's metal but not to O, which sets a large dipole. One As atom there is threefold. In HSE06 the film's bands, and probably its defects' levels with them, lie 1.1 eV lower against the channel than on a cation-terminated (001) face, and the barrier for electrons is 1.0 eV in place of 2.1.", "method": "Plane-wave PAW DFT in our DFT code, with waves that fade out about a cutoff of 510 eV and end at 561, the one k-point (¼, ¼, ¼) and 0.01 eV of Gaussian smearing. The meta-GGA r²SCAN and the screened hybrid HSE06 each relaxed all the atoms, at a fixed lattice. The learned potential PET-MAD, which knows no charge, relaxed 10 starts of the bare defect and 42 with the passivant, and proposed their forms. Rough neutral single points, and then the relaxed states' orbitals, suggested which charges could be stable with the Fermi level between about -1.6 and 2.4 eV on HSE06's scale below. No charge past ±4 was tried, nor past ±2 in a cell that differs from the clean one only by an O atom or an added H. r²SCAN relaxed the likeliest forms, and any that were built by rule, with the charge +1, 0 or −1 when bare and 0 with the passivant. In each charge that the passivated one held, it also relaxed any new form among the lowest two that another learned potential found from those forms and 32 or more distortions. For the passivated defect that search had two rounds, whose starts and forms are counted together, repeats included. The second had more and other distortions, and handed up to twice as many forms to r²SCAN. HSE06 relaxed the lowest of them, and further starts. Each charge's lowest state was then solved again with a free spin and a search for lower electronic states. A charge counts only if it stays at the defect, and its periodic images are removed by this study's own solution of Komsa and Pasquarello's model for layered dielectrics. The single points are only of the charges that HSE06 holds. So small a cell can't show a shallow level. A layer's band edges are calculated apart, in the same functional on a k-mesh, and lined up by the potential at its inner atoms. They are the bulk material's, and lack a thin layer's confinement, though a monolayer's are those of the lone sheet. A crystal's have r²SCAN's shift from spin–orbit coupling, which nothing else has, and a glass's lie in the tails of its bands. No energy has vibrations or temperature.", "known_errors": "Against 10 measured activation energies of H₂'s reaction with dangling bonds and of the H's loss, with zero-point terms, HSE06 was 0.35 eV off on average (16% of their size). That missed our marks, but beat predicting no change between like cases. The others' mean misses were: HISS 0.36 eV (17%), r²SCAN 0.39 eV (18%). At the Si and Ge of a channel, its barriers counted from H₂ in the gas were on average 0.33 eV too low (21%), and its energies to free an H atom 0.48 eV too high (18%). Some of the measured barriers count from H₂ dissolved in the oxide, which could move that first error by 0.1 eV (6%) either way. Those are all in Si, SiGe, SiC or SiO₂, and no other material's, passivant's or step's energy was checked. r²SCAN's anharmonic X–H stretches were on average 2.6% from 12 measured ones, some of them on free surfaces. That failed our check, as it did no better between like cases than predicting no change. Against 10 measured levels of dangling bonds at Si and SiC under SiO₂, HSE06 was 0.58 eV off on average (28% of the gap). That failed our check, as it did no better between like cases than predicting no change. On Si its +1/0 levels were on average 0.31 eV too low (28%), and its 0/−1 levels 0.13 eV too high (12%). On SiC those of a C adatom over a second-layer C, which may not be the measured centre, were 2.01 eV too high (62%). Against 46 measured levels of main-group defects in bulk crystals, placed in the middle of such stacks' channels, HSE06 gave a value for 43, and was 0.13 eV off on average (7% of the gap). That missed our marks, but beat predicting no change between like cases. Against 24 measured levels of transition metals placed likewise, HSE06 was 0.18 eV off on average (13% of the gap). That passed our check. Against 9 measured levels in insulators, which are less surely assigned, HSE06 gave a value for 7, and was 0.54 eV off on average (8% of the insulator's calculated gap), mostly too low. That missed our marks, but beat predicting no change between like cases. Against 36 measured valence offsets at insulators, HSE06 was 0.73 eV off on average (36% of their size), mostly too low. That missed our marks, but beat predicting no change between like cases. HSE06's isotropic hyperfine couplings were a median of 22% from 9 measured ones. That missed our marks, but beat predicting no change between like cases. This stack's HSE06 barrier for holes from GaAs into amorphous HfO₂, as a mean over its interfaces, is 0.92 eV (38%) over the median of 3 laboratories' measurements, which span 0.8 eV. This stack's HSE06 barrier for electrons from the valence edge of GaAs into amorphous HfO₂, as a mean over its interfaces, is 1.04 eV (32%) under one laboratory's measurement. A 4×4 k-mesh moved r²SCAN's formation energies of seven defects by up to 0.03 eV (about 1%) in a stack on Si that is 12 Å wide, and a Si vacancy's by 0.18 eV (about 5%) in one of 11 Å. The search for forms had one round unless the method says two, and it can miss a lower one, above all in a glass. After one round, a harder search put some charge over 0.1 eV lower in r²SCAN in 18 of 70 random defects, by 0.55 eV on average (19% of those formation energies) and up to 1.3. After two, a third round did so in 8 of 50 others, by 0.47 eV on average (23% of those formation energies) and up to 1.0. A state with fewer than two unpaired electrons had our DFT code's light search for lower electronic states, and its standard one lowered none of 180 such states. In 139 defects, VASP's r²SCAN levels on the same structures differed by 0.02 eV on average (0.8% of the first layer's HSE06 gap). In 73 cases drawn at random, a wider search from another seed found a passivated form over 0.1 eV lower in r²SCAN for 21, by up to 3.44 eV (74% of its binding energy). In 69 cases, VASP's r²SCAN binding energy on the same structures differed by 0.03 eV on average (0.5%).", "notes": ["The stack was built round an H atom at this site, so a larger passivant may have less room than one that was there as the insulator grew.", "In each charge the search preferred forms in which the passivant stays as a cap on that atom. One with other bonds can be lower.", "In HSE06 the passivant isn't only a cap, as it also bonds to other atoms: in charge 0, Hf184. Such a charge's energies aren't those of one bond.", "The lone interstitial: In HSE06's charge +1 it brings the new bonds Ga46–F218 and As57–F218. In HSE06's charge −1 it brings the new bond Ga67–F218.", "With the passivant: No other charge was run, as no form had an orbital at the defect that could take one in that range. This cell can't show a shallow level."], "conventions": "Edges, levels and orbitals count from each functional's own valence edge of GaAs, where that layer comes nearest to the bare defect, though a lone interstitial inside that layer counts from the edge at its own place. A built-in field makes that edge vary with depth, which moves any energy that changes the charge. A binding energy is what it takes to remove the passivant, and a reaction energy is negative where passivation gives energy off. An energy at an edge or at mid-gap has the Fermi level there in GaAs, and each defect in its lowest held charge. Atoms keep their numbers in the clean stack, added ones follow those, and z runs across the layers. Each near atom is at its periodic image nearest the defect, so a bond may cross the cell's edge. An IAO charge is an atom's charge in our DFT code's intrinsic atomic orbitals.", "band_edges_eV": {"HSE06": {"GaAs": {"valence": 0.0, "conduction": 1.25}, "amorphous HfO₂": {"valence": -3.11, "conduction": 2.45}}, "HISS": {"GaAs": {"valence": 0.0, "conduction": 1.62}, "amorphous HfO₂": {"valence": -3.54, "conduction": 2.82}}, "TASK": {"GaAs": {"valence": 0.0, "conduction": 1.56}, "amorphous HfO₂": {"valence": -2.75, "conduction": 2.57}}, "r²SCAN": {"GaAs": {"valence": 0.0, "conduction": 0.85}, "amorphous HfO₂": {"valence": -2.57, "conduction": 1.87}}, "G₀W₀ from HSE06, in the bulk crystal, on HSE06's scale, with no like correction to the defect's levels": {"known_error": "G₀W₀'s edges aren't shown to be better than the hybrids'. It has no vertex terms or vibrations, its gap of Si is 1.41 eV, or 26% over the 1.12 measured at room temperature, and a start from r²SCAN made seven crystals' gaps 6 to 15% narrower.", "GaAs": {"valence": -0.58, "conduction": 0.91}}}, "binding_energy_eV": {"against a free F atom": {"with both in charge 0": {"HSE06": 5.35, "HISS": 5.52, "r²SCAN": 5.57}, "at the valence edge": {"HSE06": 4.23, "HISS": 4.2, "r²SCAN": 4.76}, "at mid-gap": {"HSE06": 4.86, "HISS": 5.01, "r²SCAN": 5.19}, "at the conduction edge": {"HSE06": 5.24, "HISS": 5.31, "r²SCAN": 5.57}}, "against interstitial F, as found at one place 6.7 Å into the GaAs": {"at the valence edge, where HSE06 gives that the charge +1": {"HSE06": 1.77, "r²SCAN": 2.09}, "at mid-gap, where HSE06 gives that the charge −1": {"HSE06": 2.13, "r²SCAN": 2.09}, "at the conduction edge, where HSE06 gives that the charge −1": {"HSE06": 1.88, "r²SCAN": 2.05}}}, "reaction_energy_at_mid-gap_eV": {"exchanging atoms with F₂ molecules": {"HSE06": -4.08, "HISS": -4.36, "r²SCAN": -4.33}, "from HF, giving off 1/2 H₂": {"HSE06": -1.18, "HISS": -1.32, "r²SCAN": -1.52}}, "effect on the gap of GaAs": {"bare, it has a deep level in the gap; with the passivant, it is neutral across the gap": ["HSE06", "HISS", "r²SCAN"]}, "lowest_held_charges_as_the_Fermi_level_rises_through_that_gap": {"bare": {"HSE06": ["+1", "0", "−1"], "HISS": ["+1", "0", "−1"], "TASK": ["+1", "0", "−1"], "r²SCAN": ["+1", "0"]}, "passivated": {"HSE06": ["0"], "HISS": ["0"], "r²SCAN": ["0"]}}, "charge_transition_levels_eV": {"bare": {"+1/0": {"HSE06": 1.12, "HISS": 1.32, "TASK": 0.96, "r²SCAN": 0.81}, "0/−1": {"HSE06": 1.14, "HISS": 1.41, "TASK": 1.18, "r²SCAN": 0.9}}, "passivated": "No deep level was found."}, "agreement_of_the_functionals": {"spread_of_the_binding_energy_at_mid-gap": "0.33 eV, or 7% of HSE06's binding energy", "all_give_the_reaction_with_the_elements_one_sign": true, "all_give_one_effect_on_the_gap": true}, "bare_at_mid-gap_in_HSE06": [{"charge": "+1", "net_spin_moment_mu_B": 0, "atoms": [{"atom": "Ga2", "bonds_angstrom": {"As1": 2.415, "As3": 2.427, "As14": 2.431}, "bond_angles_degrees": [114.7, 118.1, 122.4], "iao_charge": 0.27, "iao_charge_in_the_clean_stack": 0.1}], "largest_move_of_a_host_atom_angstrom": {"within 5 Å": 0.53, "beyond": 0.07}, "localised_orbitals": [{"eV": 1.67, "spin": "both", "filling": 0.0, "share_on_the_near_atoms": 0.68, "largest_shares": {"Ga2": 0.34}}], "included_correction_for_periodic_images_eV": 0.06}], "passivated_in_HSE06": [{"charge": "0", "net_spin_moment_mu_B": 0, "atoms": [{"atom": "F218", "bonds_angstrom": {"Ga2": 1.866, "Hf184": 2.468}, "bond_angles_degrees": [142.1], "iao_charge": -0.54}, {"atom": "Ga2", "bonds_angstrom": {"F218": 1.866, "As14": 2.458, "As1": 2.481, "As3": 2.486}, "bond_angles_degrees": [99.0, 106.2, 109.9, 110.9, 113.2, 117.8], "iao_charge": 0.44, "iao_charge_in_the_clean_stack": 0.1}], "new_bonds_angstrom": {"Ga2–F218": 1.87, "Hf184–F218": 2.47}, "largest_move_of_a_host_atom_angstrom": {"within 5 Å": 0.19, "beyond": 0.1}, "included_correction_for_periodic_images_eV": 0.0, "near_atoms_angstrom": {"Ga2": [-0.62, 0.02, 0.7], "F218": [0.62, -0.02, -0.7], "O209": [-1.03, 0.64, -2.45], "As14": [0.94, 0.09, 2.6], "As3": [-2.14, -1.94, 0.52], "As1": [-2.07, 2.03, 0.66], "Hf184": [0.83, 0.36, -3.13], "O118": [0.62, 2.41, -2.4], "O153": [1.21, -1.72, -2.77], "O132": [2.58, 0.95, -2.24], "Hf214": [-1.38, 2.65, -1.99], "O167": [-1.66, -2.22, -2.6], "Ga4": [-0.73, -3.91, 0.8], "As9": [3.67, -1.92, 0.21], "As7": [3.52, 2.35, 0.51], "Hf200": [0.03, -3.3, -2.72], "Hf170": [2.43, 3.06, -2.08], "Ga13": [-3.37, -1.79, 2.63], "Ga28": [-0.47, 0.13, 4.64]}}], "higher_forms_with_the_passivant": {"charge 0": {"r²SCAN": [{"eV_higher": 0.16, "net_spin_moment_mu_B": 0, "new_bonds_angstrom": {"Ga2–F218": 1.92, "Hf214–F218": 2.36}}]}}, "run_times": ["r²SCAN relaxation in our DFT code, 6 runs (216 to 217 atoms): 143 to 252 s each on 16 vCPUs (AMD EPYC).", "search of the defect's forms with the learned potential PET-MAD, 5 runs (216 to 218 atoms): 157 to 267 s each on 16 vCPUs (AMD EPYC, Intel Xeon).", "r²SCAN single point with a search for lower states in our DFT code, 4 runs (216 to 217 atoms): 188 to 282 s each on 32 vCPUs (AMD EPYC, Intel Xeon).", "r²SCAN rough single points on the proposed forms in our DFT code, 7 runs (216 to 218 atoms): 177 to 395 s each on 16 vCPUs (AMD EPYC, AMD EPYC 9755, Intel Xeon).", "r²SCAN relaxation in our DFT code, 4 runs (216 atoms): 187 to 298 s each on 32 vCPUs (AMD EPYC).", "HSE06 relaxation in our DFT code (217 atoms): 416 s on 32 vCPUs (AMD EPYC).", "HSE06 single point with a search for lower states in our DFT code, 6 runs (216 to 218 atoms): 73 to 83 s each on one H100.", "HSE06 relaxation in our DFT code, 5 runs (216 to 218 atoms): 22 to 50 s each on one H100.", "HSE06 relaxation in our DFT code, 2 runs (216 atoms): 21 to 35 s each on one H200.", "HSE06 single point with a search for lower states in our DFT code, 2 runs (216 atoms): 69 to 72 s each on one H200.", "HISS single point with a search for lower states in our DFT code, 4 runs (216 to 217 atoms): 79 to 97 s each on one H200.", "TASK single point with a search for lower states in our DFT code, 3 runs (216 atoms): 199 to 443 s each on 32 vCPUs (AMD EPYC).", "TASK single point with a search for lower states in our DFT code (217 atoms): 24 s on one H200.", "r²SCAN relaxation in our DFT code, 29 runs (217 to 218 atoms): 14 to 54 s each on one H100.", "relaxations with a learned potential, and not DFT, 7 runs (217 to 218 atoms): 5 to 12 s each on one shared H100.", "r²SCAN single point with a search for lower states in our DFT code, 4 runs (217 to 218 atoms): 19 to 29 s each on one H100.", "HISS single point with a search for lower states in our DFT code (217 atoms): 91 s on one H100."]}